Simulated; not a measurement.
{"formula": "Mg5Co", "space_group": "C2/m", "property": "magnetocrystalline anisotropy and orbital moments", "method": {"name": "r²SCAN with spin–orbit coupling, in the projected form, by second variation, summed by tetrahedra", "program": "dft", "known_error": "On 20 ferromagnetic metals in our tests, given their measured structures and orders, it had the measured easy direction for 16 and the anisotropy constant within a factor of two for 10, but another order can reverse its sign. r²SCAN has no unique form for spins that can tilt. On 60 random magnets with small cells, in the DFT code but with smearing, older PAW data and coarser k-meshes, the spin–orbit part in its multicollinear form, which we trust less, differed from the projected form's by a median of 21%, and had the other sign for 6. In the projected form, second variation came within 10% of self-consistent runs for 56 of the 58 of those that had both."}, "notes": ["The anisotropy is for 0 K, and includes the dipolar energy. We haven't tested the orbital moments against measurements.", "The remaining notes are on the crystal's structure and ground state.", "r²SCAN puts the magnetic metals Cr, Fe and Co too low in energy beside many of their compounds, so one that has been made can seem unstable, most of all where that element is among its competing phases.", "r²SCAN can give a metal moments that are too large, or that the real one lacks, and can choose the wrong order."], "values": {"anisotropy_constant_MJ_per_m3": 0.013, "anisotropy_energy_meV_per_magnetic_atom": 0.0094, "easy_axis": "[0.13 0.75 1]", "hard_axis": "[−0.07 1 −0.19]", "direction_is_clear_of_the_k_point_error": true, "orbital_moments_μB": {"spins along [0.13 0.75 1]": {"Co": 0.075}, "spins along [1 0.39 0.17]": {"Co": 0.075}}}, "structure": {"cell": {"a": 10.754, "b": 3.287, "c": 7.105, "beta": 109.74}, "sites": [["Mg", "2a", 0, 0, 0], ["Mg", "4i", 0.3374, 0, 0.2019], ["Mg", "4i", 0.3558, 0, 0.6425], ["Co", "2c", 0, 0, 0.5]], "relaxed_in": "r²SCAN", "starting_structure": "a calculated one from the Alexandria database"}, "ground_state": {"method": "r²SCAN", "program": "dft", "energy_above_hull_meV_per_atom": 88, "magnetic_order": "antiferromagnetic"}, "notes_on_the_results": {"notes": ["In the calculated order, spins are opposed in all of the Co–Co pairs at 3.29 Å. The real crystal's pattern can be another.", "Spin–orbit coupling is added to the collinear state by second variation. In r²SCAN the spin moments within atomic spheres are Co ±1.72 μB.", "The easiest direction is [0.13 0.75 1]. Spins along [1 0.39 0.17] cost 0.0094 meV per magnetic atom more, and along [−0.07 1 −0.19], the hardest, 0.0408. The barrier between the first two is K = 0.0127 MJ/m³, to within about 0.0042 from the k-points and how they are summed. The order has less symmetry than the crystal, and this is for the domain whose spins are reversed by the shortest step along [110] and kept by that along [1 −1 0].", "In meV per magnetic atom, the energy along [1 0.39 0.17] less that along [0.13 0.75 1] is made of +0.0088 from spin–orbit coupling in second variation with smearing, +0.0010 from removing the smearing and −0.0005 from the dipolar fields between the atoms (without a sample's shape). Half the change in each element's spin–orbit energy is Mg −0.0004, Co +0.0090. That splits what two elements cause together equally between them, and would add up to the first part if second order were exact.", "Orbital moments are means over a site's atoms, projected on orthogonalised (Löwdin) atomic orbitals, in second variation, and positive where parallel to the atom's spin.", "The dipolar part is summed over the spin density of the run without spin–orbit coupling. It leaves out each atom's field on itself, taking an atom to be all the points that lie nearest to it. With touching spheres as the atoms, it would be +0.0002 meV per magnetic atom, in place of −0.0005.", "In its projected form, r²SCAN sees the spin density only along the direction that is being tested, so a tilt of the spins away from that direction has no exchange field.", "The finest k-mesh has 1,400 points. The directions' energies are summed on it by tetrahedra, which have no smearing but converge more slowly with the k-mesh. The density, the spin and orbital moments and the elements' shares have a Gaussian smearing of 0.1 eV. The PAW data and the cutoff, of 561 eV, are the defaults of the DFT code."]}, "run_times": {"this_property": ["r²SCAN single point (12 atoms, 175 k-points, spin-polarised): 30 s on 8 vCPUs (Intel Xeon).", "NumPy and SciPy, dipolar sum over the spin density: 4 s on 8 vCPUs (Intel Xeon).", "r²SCAN single point with force-theorem magnetic anisotropy, continued from the converged state (12 atoms, 175 k-points, 1,400-point k-mesh for the non-self-consistent bands, spin-polarised): 5.1 min on 8 vCPUs (Intel Xeon).", "Together these used 45 vCPU-minutes."]}}